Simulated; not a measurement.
{"formula": "K2PbBeBr6", "space_group": "R3", "property": "refractive index and optical absorption", "method": {"name": "r²SCAN+rVV10 by independent particles, moved to HSE06's gap, without excitons, local fields, phonons or spin–orbit coupling", "program": "dft", "known_error": "In our tests on 54 crystals with direct gaps over 1.2 eV, it missed the refractive index measured below the gap by 3% on average, while Abbe numbers were about a quarter too high, and absorption near the edge was often only half the measured."}, "notes": ["The onsets share the error of HSE06's gap. In our tests on ten halides of Tl or Pb, HSE06 without spin–orbit coupling missed the measured gap by 0.3 eV on average, either way.", "In our tests on five halides of Tl or Pb, HSE06's gap with the coupling was 0.4 to 1.0 eV narrower than the measured one.", "Coordinates of k are in the reciprocal axes of the conventional cell.", "The remaining notes are on the crystal's structure and ground state.", "Without spin–orbit coupling, the gap in r²SCAN+rVV10 of a halide of Tl or Pb is typically about 10% too narrow.", "With spin–orbit coupling a gap in r²SCAN+rVV10 is usually too narrow, so it needn't be nearer the real one than the gap without."], "caution": "Some of these results are doubtful; see the notes after them.", "structure": {"cell": {"a": 7.612, "c": 21.3}, "sites": [["K", "3a", 0, 0, 0], ["K", "3a", 0, 0, 0.4934], ["Pb", "3a", 0, 0, 0.7053], ["Be", "3a", 0, 0, 0.2623], ["Br", "9b", -0.0055, 0.6079, 0.439], ["Br", "9b", 0.0389, 0.2917, 0.2654]], "relaxed_in": "r²SCAN+rVV10", "starting_structure": "a calculated one from the Alexandria database"}, "values": {"refractive_index_at_long_wavelengths": 1.78, "electronic_permittivity": 3.16, "refractive_index_at_589_nm": 1.83, "refractive_index_at_589_nm_by_polarisation": {"across c": 1.85, "along c": 1.78}, "birefringence_at_long_wavelengths": 0.062, "birefringence_at_589_nm": 0.068, "abbe_number": 23, "onset_of_direct_absorption_at_1_per_μm_eV": 4.74, "onset_above_band_gap_eV": 0.1, "onset_of_direct_absorption_at_10_per_μm_eV": 4.82, "direct_absorption_at_589_nm_per_μm": 0, "efficiency_of_an_ideal_solar_cell_0.5_μm_thick_by_direct_absorption_percent": 0.0}, "ground_state": {"method": "r²SCAN+rVV10", "program": "dft", "energy_above_hull_meV_per_atom": 104, "magnetic_order": "none"}, "notes_on_the_results": {"notes": ["Every transition is moved up by 0.48 eV, which makes the least direct gap 4.74 eV, as in HSE06. The band gap in HSE06 is 4.65 eV, and without phonons nothing is absorbed between the two.", "The transition across r²SCAN+rVV10's least direct gap, at the zone-boundary point k = (0, 0, 1.5), is allowed: its Kane energy 2|p|²/m is 1.25 eV, as a mean over polarisations (0.00 across c and 3.8 along c).", "The polarisations' onsets lie close together: their spread, from where one reaches 1 per μm to where all do, is 0.03 eV.", "Up to 12 eV, the mean ε₂, smoothed by 0.1 eV, has peaks of 4.3 at 5.4 eV, 4.4 at 6.4 eV, 3.7 at 9.1 eV and 3.8 at 10.1 eV.", "Spin–orbit coupling, which is left out, narrows the least direct gap by 0.44 eV, and may move the onsets by as much."]}, "run_times": {"this_property": ["HSE06 single point with band energies (10 atoms, 16 k-points, bands at 4 k-points): 15 s on 16 vCPUs (AMD EPYC).", "r²SCAN+rVV10 single point with independent-particle optics (10 atoms, 4×4×4 k-mesh, 99 bands, k·p interpolation between the k-points): 30 s on 4 vCPUs (AMD EPYC).", "r²SCAN+rVV10 single point with independent-particle optics (10 atoms, 4×4×4 k-mesh, 1 k-point for the optics, 29 empty bands): 37 s on 4 vCPUs (AMD EPYC).", "Together these used 8.5 vCPU-minutes."]}}